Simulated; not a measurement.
{"formula": "CaSi", "space_group": "P2_12_12_1", "property": "relaxed structure and formation energy", "method": {"name": "r²SCAN", "program": "dft", "known_error": "On alloys and other crystals with few anions or none in our tests, it missed measured formation enthalpies by 0.05 eV per atom and volumes by 1.5% on average. Its competing phases and elements may have used any of our builds. Put on one zero, their energies agreed within 0.13 meV per atom in nine of ten, but about one magnetic run in fifty ended in another state."}, "notes": ["A learned potential took the relaxation's first steps, and DFT finished it. No distortion of lower symmetry was looked for, except any that an order of spins or orbitals brings, so the crystal may be unstable against one.", "The hull is built from a list of measured and predicted phases of these elements, in the same method. Most of those were relaxed by a learned potential and then loosely by DFT, which in a few left the potential's cell as it was.", "A label such as Ca1 counts that element's sites, in the structure's order.", "The formation energy is relative to fcc Ca and diamond Si."], "caution": "Some of these results are doubtful; see the notes after them.", "values": {"formation_energy_eV_per_atom": -0.525, "energy_above_hull_meV_per_atom": 84, "cohesive_energy_eV_per_atom": 3.9, "band_gap_eV": 0.62, "gap_is_direct": false, "least_direct_gap_eV": 0.75, "density_g_per_cm3": 2.4, "volume_Å3_per_atom": 23.63, "magnetic_order": "none", "dimensions_of_bonding": 3, "is_polar": false, "nearest_neighbours_Å": {"Si–Si": 2.45, "Ca–Si": 2.97}, "neighbours": {"Ca1": "7 Si at 2.97 to 3.39 Å and 5 Ca at 3.40 to 3.78 Å [1 more Si at 3.81 Å]", "Ca2": "7 Si at 2.97 to 3.54 Å and 5 Ca at 3.40 to 3.75 Å [1 more Si at 3.94 Å]", "Si1": "2 Si at 2.45 and 2.46 Å (122° apart) and 7 Ca at 2.97 to 3.39 Å", "Si2": "2 Si at 2.45 and 2.46 Å (102° apart) and 7 Ca at 3.00 to 3.54 Å [1 more Ca at 3.81 Å]"}, "lowest_mixture_of_other_formulas": [{"formula": "Ca5Si4", "space_group": "C2/m", "share_of_atoms": 0.562, "formation_energy_eV_per_atom": -0.557, "structure_is_from": "Alexandria"}, {"formula": "Ca3Si4", "space_group": "P6_3/m", "share_of_atoms": 0.438, "formation_energy_eV_per_atom": -0.534, "structure_is_from": "the Materials Project"}], "energy_above_that_mixture_meV_per_atom": 22}, "measured": ["Measured on CaSi (orthorhombic, Cmcm): density 2.32 g/cm³.", "Measured on CaSi (Cmcm): density 2.39 g/cm³.", "Measured on CaSi (phase not stated): density 2.39 g/cm³ (orthorhombic).", "Measured on CaSi (Cmcm): formation enthalpy -99.21 kJ/mol, or -0.5141 eV/atom (powder, 298 K, Knudsen effusion mass spectrometry and microbalance).", "Measured on CaSi (Cmcm): formation enthalpy -99.2 kJ/mol, or -0.514 eV per atom (give or take 0.023, at 298 K, from vapour pressures by Knudsen effusion).", "Measured on CaSi (Cmcm): formation enthalpy -99.2 kJ/mol (give or take 0.023, at 298 K, from vapour pressures by Knudsen effusion).", "Measured on CaSi (Cmcm): volume 24.22 Å³/atom (diffraction)."], "structure": {"cell": {"a": 5.93, "b": 5.999, "c": 10.626}, "sites": [["Ca", "4a", 0.0994, 0.0969, 0.0681], ["Ca", "4a", 0.1654, 0.3459, 0.7197], ["Si", "4a", 0.0976, 0.5594, 0.969], ["Si", "4a", 0.1691, 0.1607, 0.3636]], "relaxed_in": "r²SCAN", "before_relaxation": {"source": "a calculated one from the Alexandria database", "space_group": "P2_12_12_1", "cell": {"a": 5.94, "b": 5.985, "c": 10.66}, "sites": [["Ca", "4a", 0.0991, 0.0972, 0.0672], ["Ca", "4a", 0.1654, 0.347, 0.7208], ["Si", "4a", 0.0973, 0.5616, 0.9693], ["Si", "4a", 0.1688, 0.1583, 0.3617]]}}, "notes_on_the_results": {"notes": ["With a gap as narrow as this crystal's, r²SCAN can put the wrong valley lowest, as it does in Ge.", "The crystal lies 84 meV per atom above another structure of this formula, a measured one (COD 1537395) in space group Cmcm. That structure has a formation energy of −0.609 eV per atom and 23.7 Å³ per atom, and is listed with 4 atoms in its primitive cell. On its own mesh of k-points, that structure's gap is zero in r²SCAN.", "No moments survive from a start with parallel spins.", "The band gap is indirect, from a point near k = (0, 0.29, 0) to the zone-boundary point k = (0, 0, 0.5). The least direct gap lies at Γ. Here k is in the reciprocal axes of the conventional cell.", "At its size, the gap in r²SCAN is typically 20 to 40% too narrow, by our tests, and can be under half the real one."]}, "run_times": {"relaxation_and_ground_state": ["The learned potential PET-MAD, first guess at the structure, which DFT may not use (16 atoms): 14 s on 4 vCPUs (AMD EPYC).", "r²SCAN single point, 2 runs (16 atoms): 39 s (100 k-points) and 56 s (36 k-points, spin-polarised) on 4 vCPUs (Intel Xeon).", "r²SCAN relaxation (16 atoms, 75 k-points, 6 steps): 15 s on 16 vCPUs (Intel Xeon).", "r²SCAN single point with band energies, 2 runs (16 atoms, 64 k-points): 14 s (bands at 37 k-points) and 26 s (bands at 95 k-points) on 16 vCPUs (Intel Xeon).", "r²SCAN single point with band energies (16 atoms, 64 k-points, bands at 22 k-points): 48 s on 4 vCPUs (Intel Xeon).", "Together these used 25 vCPU-minutes."]}}